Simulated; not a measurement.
{"formula": "ZnO", "space_group": "Fm-3m", "property": "lattice thermal conductivity", "of": {"temperature_K": 600}, "method": {"name": "the phonons' Boltzmann equation with three-phonon, four-phonon and isotope scattering, and wave-like tunnelling between branches, on forces from r²SCAN", "program": "The DFT code, phono3py 4.13 and FourPhonon 1.3, with our own scripts for the force constants", "known_error": "In our tests near 300 K, some in PBEsol, crystals that were too anharmonic for this method or had imaginary modes came out at 0.3 to 4 times the measured value."}, "notes": ["Wavevectors q are in the reciprocal axes of the conventional cell.", "The remaining notes are on the crystal's structure and ground state.", "A real form can lie above another if it is made at high pressure or temperature. DFT can also misrank two forms, as r²SCAN puts rutile above anatase, and hcp Co above bcc.", "The gap of an oxide of Zn, Cd, In or tetravalent Sn in r²SCAN is often half the real one."], "caution": "Some of these results are doubtful; see the notes after them.", "values": {"conductivity_W_per_m_K": null}, "structure": {"cell": {"a": 4.267}, "sites": [["Zn", "4a", 0, 0, 0], ["O", "4b", 0.5, 0.5, 0.5]], "relaxed_in": "r²SCAN", "starting_structure": "a calculated one from the Materials Project"}, "ground_state": {"method": "r²SCAN", "program": "dft", "energy_above_hull_meV_per_atom": 103, "magnetic_order": "none"}, "notes_on_the_results": {"notes": ["The conductivity isn't settled, since at 600 K the calculated widths of its phonons are on average 14.5% of their frequencies, and we trust this perturbation theory only up to 8%. The fitted force constants give no imaginary phonon.", "The solution itself came to 4.44 W/(m K), as a mean over directions. That and the figures below may be far off, and count as no values. In our tests, crystals that were too anharmonic mostly came out at 0.4 to 0.9 times their measured conductivities, but CuI at 4 times. The force constants were fitted to the forces in 72 randomly displaced supercells, with Born charges found by perturbation theory with r²SCAN.", "The heat capacity is 4.09 MJ/(m³ K). In displacements as large as classical thermal motion's, the cubic forces are 25% of the harmonic ones. The strongest bonds set that figure, which says little of a loosely held atom. Over all the modes, most of which carry little heat, the phonons' widths are on average 14.5% of their frequencies. Four-phonon collisions make 29% of the scattering of those that carry the heat.", "Half of the heat is carried by phonons below 86 cm⁻¹, and nine tenths below 292, in a spectrum that reaches 544. Half is carried by free paths of over 7.2 nm, in modes that hold 0.94% of the heat capacity. Half is carried by phonons that are faster than 3.5 km/s, and half by those that live longer than 1.7 ps. These medians follow whichever modes still carry the heat, so more scattering can raise them.", "By frequency, in steps of 50 cm⁻¹ from zero, the shares of the heat are 30, 23, 15, 11, 7, 5 and 6%, with 4% above 350. By branch, counted from the lowest at each wavevector, they are 15, 35, 35, 7, 7 and 2%.", "These are the 8 modes with the largest shares of the heat on this mesh of 9,261 wavevectors, each with its number of equivalent wavevectors, its frequency, speed and lifetime, and their joint share: branch 3 at q = (1/21, 1/21, 1/21), ×8, 44 cm⁻¹, 6.7 km/s, 28 ps, 10.6%; branch 2 at q = (2/21, 0, 0), ×6, 27 cm⁻¹, 3.5 km/s, 59 ps, 4.5%; branch 1 at q = (2/21, 0, 0), ×6, 27 cm⁻¹, 3.5 km/s, 59 ps, 4.5%; branch 2 at q = (2/21, 2/21, 0), ×12, 38 cm⁻¹, 3.5 km/s, 34 ps, 4.2%; branch 2 at q = (4/21, 2/21, 0), ×24, 59 cm⁻¹, 3.2 km/s, 20 ps, 3.3%; branch 3 at q = (2/21, 2/21, 0), ×12, 69 cm⁻¹, 6.3 km/s, 6.3 ps, 2.5%; branch 3 at q = (1/7, 1/21, 1/21), ×24, 79 cm⁻¹, 6.2 km/s, 3.0 ps, 2.1%; branch 2 at q = (1/7, 1/21, 1/21), ×24, 42 cm⁻¹, 3.3 km/s, 10 ps, 1.9%. The modes nearest Γ also stand for the longer waves that the mesh misses, so their shares, and those of the lowest frequencies, depend on the mesh. The four-phonon rates are sampled at random, so the lifetime and share of a mode that is scattered mostly that way can be far off.", "It would be 47% higher without four-phonon scattering, 1% higher with one isotope of each element, and 1% lower by relaxation times, which treat every collision as resisting the flow. Tunnelling between modes gives 11% of it, or 0.51 W/(m K), which is left out of the shares of the heat above. Our own correction for the longest sound waves, which phono3py's mesh samples poorly, gives 10% of the conductivity. In grains of 100 nm, whose walls scatter every phonon, it is 3.48 W/(m K), or 78% as much. Of the heat in those grains, tunnelling aside, half is carried below 133 cm⁻¹ and nine tenths below 312, and the lowest three branches carry 79%. Tunnelling isn't calculated again for the mean values without four-phonon scattering, with one isotope of each element and in grains, but is held at 0.51 W/(m K).", "By the fitted force constants, the lowest optical mode at Γ is 241 cm⁻¹, with 80% of its kinetic energy on O and 20% on Zn; and the lowest mode of the waves that double the cell, at L, is 134 cm⁻¹, moving the atoms mostly across the wavevector, with 100% of its kinetic energy on Zn.", "At 600 K its phonons are strongly damped. Heat then also shifts their frequencies, which is left out, and can change the value by a third or more.", "A separate calculation of its harmonic spectrum, by frozen waves, found no imaginary mode at its own wavevectors.", "The remaining notes are on the crystal's structure and ground state.", "The crystal lies 103 meV per atom above another structure of this formula, a measured one (COD 2300450) in space group P6_3mc."]}, "run_times": {"this_property": ["Drawing of randomly displaced supercells: 1 s on 4 vCPUs (AMD EPYC).", "r²SCAN single point, 70 runs: from 8 s (16 atoms, 36 k-points) to 28 s (28 atoms, 32 k-points) on 4 vCPUs (AMD EPYC), summing to 17 min.", "r²SCAN single point, 6 runs: from 9 s (32 atoms, 32 k-points) to 13 s (30 atoms, 60 k-points) on 16 vCPUs (AMD EPYC), summing to 65 s.", "r²SCAN DFPT permittivity and Born charges with their ground state (2 atoms, 432 k-points, further k-points of its own for the field's response): 5 s on 4 vCPUs (AMD EPYC).", "phono3py and FourPhonon, phonon Boltzmann transport with three-phonon scattering and randomly sampled four-phonon processes, after a fit of force constants to given forces (2 atoms, 9,261 three-phonon q-points): 1.9 min on 16 vCPUs (AMD EPYC).", "Together these used 2.0 vCPU-hours."]}}